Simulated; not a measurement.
{"formula": "Na2HgGeS4", "space_group": "I-4", "property": "effective masses", "method": {"name": "r²SCAN+rVV10 without spin–orbit coupling or phonons, as the bare bands' conductivity masses, averaged over each edge's carriers at 300 K", "program": "The DFT code and BoltzTraP2 26.3.1", "known_error": "In our tests against HSE06 with spin–orbit coupling, r²SCAN's mean masses were 8% off for the electrons of 12 semiconductors and 13% off for the holes of nine, which were mostly too light."}, "notes": ["A carrier's mass is the harmonic mean over directions.", "The distance to the next band is the least at one k-point, among the states within 0.1 eV of the edge.", "The remaining notes are on the crystal's structure and ground state.", "The gap in r²SCAN+rVV10 is typically 20 to 30% too narrow, by our tests."], "values": {"electron_mass_mₑ": 0.33, "electron_density_of_states_mass_mₑ": 0.31, "effective_density_of_conduction_states_at_300_K_per_cm3": 4.4e+18, "conduction_bottom_at": "Γ", "distance_to_the_next_conduction_band_eV": 1.61, "hole_mass_mₑ": 2.0, "hole_masses_by_direction_mₑ": {"in the ab plane": 1.9, "along c": 2.3}, "hole_density_of_states_mass_mₑ": 3.2, "effective_density_of_valence_states_at_300_K_per_cm3": 1.5e+20, "valence_top_at": "Γ", "distance_to_the_next_valence_band_eV": 0.28}, "structure": {"cell": {"a": 6.429, "c": 9.467}, "sites": [["Na", "2a", 0, 0, 0], ["Na", "2c", 0, 0.5, 0.25], ["Hg", "2b", 0, 0, 0.5], ["Ge", "2d", 0, 0.5, 0.75], ["S", "8g", 0.2008, 0.2819, 0.6304]], "relaxed_in": "r²SCAN+rVV10", "starting_structure": "a calculated one, made by putting other elements into a structure from the Materials Project or the Crystallography Open Database and relaxing it with the learned potential PET-OMat"}, "ground_state": {"method": "r²SCAN+rVV10", "program": "dft", "energy_above_hull_meV_per_atom": 31, "magnetic_order": "none"}, "notes_on_the_results": {"notes": ["The remaining notes are on the crystal's structure and ground state.", "The crystal's relaxation began in space group C2 with 8 atoms in the primitive cell, and ended within 0.03 Å of the higher symmetry of space group I-4."]}, "run_times": {"this_property": ["r²SCAN+rVV10 single point with band energies, 5 runs (8 atoms, 48 k-points): from 4 s (bands at 92 k-points) to 24 s (bands at 301 k-points) on 16 vCPUs, summing to 70 s.", "BoltzTraP2, band interpolation and Boltzmann transport (8 atoms, 4 bands, 616 irreducible k-points): 8 s on 4 vCPUs (AMD EPYC).", "Together these used 19 vCPU-minutes."]}}